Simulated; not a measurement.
{"formula": "DyWB4", "space_group": "Pbam", "property": "electronic permittivity and Born charges", "method": {"name": "HSE06 perturbation theory, with the ions held, on the structure from r²SCAN", "program": "our DFT code", "known_error": "In our tests of HSE06 on 19 crystals without moments, the electronic permittivity was typically 2% from the measured one, and at worst 35% too low, but no tested crystal had 4f in the core."}, "notes": ["The structure's stability wasn't tested in HSE06.", "The values leave out spin–orbit coupling.", "The remaining notes are on the crystal's structure and ground state.", "Dy is calculated as trivalent, with its 4f electrons held in the core, so their moment and levels are left out. Its PAW file is pslibrary's, regenerated with an added f projector that was set by agreement with VASP.", "In an intermetallic compound, boride, carbide or silicide of a transition metal, the gap in r²SCAN can be too wide as well as too narrow.", "The ground state's values with spin–orbit coupling are our DFT code's without it, plus the changes that VASP finds in r²SCAN, since our DFT code can't add it with our PAW files that hold 4f electrons in the core."], "caution": "Some of these results are doubtful; see the notes after them.", "values": {"electronic_permittivity": null, "refractive_index": null, "principal_refractive_indices": null, "birefringence": null, "reflectance_below_the_gap": null, "electronic_polarisability_Å3_per_formula_unit": null, "electronic_permittivity_tensor": null, "born_charges_e": null}, "structure": {"cell": {"a": 6.021, "b": 11.636, "c": 3.617}, "sites": [["Dy", "4g", 0.1273, 0.1494, 0], ["W", "4g", 0.1299, 0.416, 0], ["B", "4h", 0.0239, 0.6931, 0.5], ["B", "4h", 0.1137, 0.5473, 0.5], ["B", "4h", 0.1339, 0.9681, 0.5], ["B", "4h", 0.2136, 0.8138, 0.5]], "relaxed_in": "r²SCAN", "starting_structure": "a calculated one from the Materials Project"}, "ground_state": {"method": "r²SCAN", "program": "our DFT code", "energy_above_hull_meV_per_atom": 0, "magnetic_order_without_4f_moments": "none"}, "notes_on_the_results": {"notes": ["The numbers that follow are only as calculated, and are too unsure to count as results. The response to a field didn't converge with the k-points of our usual mesh, and no finer one was run.", "Electronic permittivity ε∞, with the ions held: 23.79 along a, 20.38 along b and 22.32 along c, with a mean of 22.16. Well below the gap and above the vibrations, the mean gives a refractive index of 4.708, and the birefringence is 0.363.", "Born charges in e, as means over directions: Dy +3.97 (principal values +3.15, +3.81 and +4.95), W −3.44 (principal values −5.21, −2.74 and −2.36), B1 +0.05 (principal values −0.49, +0.13 and +0.51), B2 −0.25 (principal values −1.14, −0.06 and +0.44), B3 +0.05 (principal values −0.36, +0.11 and +0.39), B4 −0.38 (principal values −1.48, −0.31 and +0.64).", "Where the gap without exact exchange is narrow or closed, as it is here, HSE06's electronic permittivity can be far off."]}, "run_times": {"this_property": ["Our DFT code, HSE06 single point (24 atoms, 30 k-points): 2.5 min on 16 vCPUs (Intel Xeon).", "Our DFT code, HSE06 DFPT permittivity and Born charges with their ground state (24 atoms, 30 k-points): 16 min on 16 vCPUs (Intel Xeon).", "Together these used 5.1 vCPU-hours."]}}